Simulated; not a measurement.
{"material": "amorphous SiO₂/largely crystalline HfO₂ with an oxide layer of 75% Ti and 25% Sr", "family": "dipole layers between amorphous silica and largely crystalline hafnia", "design": {"dopant": "Ti", "codopant": "Sr", "share": 25}, "added_cations_1e14_per_cm2": {"Sr": 1.81, "Ti": 5.44}, "method": "Learned potentials made this structure. NEP89 quenched the two films, and PET-MAD relaxed them, and then, with every mass set to 25 u, melted the middle of the stack at 5000 K, held it at 3200 K for 4.5 ps, cooled it to 1400 K in 9 ps and then to 100 K, and relaxed it. r²SCAN at 500 eV (PAW, Γ point, dipole correction) then relaxed it for up to 12 steps, towards 0.12 eV/Å. Atoms tagged 0 stayed where the potentials put them, and those tagged 2 moved as one body. The undoped stacks' and crystalline oxides' values were calculated beforehand in the DFT code, with the same PAW files. A threshold shift is the vacuum step of a blank, which is the same stack with a layer of HfO₂, less this stack's.", "check_against_measurements": "This method missed its check: for six elements, differences between mean shifts were 0.32 V off, where 0.25 was allowed and predicting no change gives 0.44. That supports a large change's direction, and not its size. The other quantities are unchecked. Measured with Sr alone, in other stacks: the most negative of five caps of unknown dose (Kirsch et al., Applied Physics Letters, 2008), whose shifts were 0.25 to 0.6 V in size (Sivasubramani et al., VLSI Symposium 2007). Measured with Ti alone, in other stacks: about +0.25 V for 1 nm of its oxide (Maeng et al., Applied Physics Letters 96, 082905, 2010).", "limits": "There is no silicon channel, gate metal or fixed charge, and the layer was put at the interface by hand. The potentials have no explicit long-range electrostatics. PET-MAD's energies favour large dipoles more than r²SCAN's do, so it probably exaggerates differences between layers. The slab's free faces can set its gap. The melt's height is fixed by an assumed volume for each oxide, which the added thickness mostly repeats.", "note": "This is one small glass. Its step scatters from glass to glass by 0.6 to 1.2 V, depending on the layer, so only the mean of many is a prediction. A state's shares are as the DFT code divides it among the atoms, and another division would give other shares.", "zero_of_the_shifts": "The blank only adds HfO₂ to HfO₂, which should shift nothing, yet its vacuum step lies 0.26 ± 0.05 V from that of the stack with no layer, for an unknown cause. So the zero of these shifts is unsure by about that much, and those from the blank were mostly more negative than the measured ones.", "threshold_shift_of_all_cells_V": {"mean": -0.443, "standard_error": 0.079, "cells": 128, "mean_from_the_stack_with_no_layer": -0.178}, "r2SCAN": {"vacuum_step_hafnia_less_silica_eV": -1.997, "slab_gap_eV": 2.5, "highest_filled_state_shares": {"O": 0.93, "Si": 0.04, "Hf": 0.0, "Sr": 0.01, "Ti": 0.01}, "lowest_empty_state_shares": {"O": 0.22, "Si": 0.0, "Hf": 0.02, "Sr": 0.0, "Ti": 0.76}, "threshold_shift_V": 0.707, "largest_force_left_eV_per_angstrom": 1.369, "dopants": {"Sr": {"effective_coordination_number": 5.04, "oxygen_bond_angstrom": 2.503, "share_of_its_oxygens_on_Si": 0.44, "share_of_its_oxygens_on_Hf": 0.44}, "Ti": {"effective_coordination_number": 4.22, "oxygen_bond_angstrom": 1.848, "share_of_its_oxygens_on_Si": 0.32, "share_of_its_oxygens_on_Hf": 0.55}}, "Si_O_Si_bridges": 42, "oxygens_on_one_Si": 13, "O_O_bonds": 0}, "structure_from_the_learned_potentials": {"cell_angstrom": [10.5, 10.5, 29.0], "elements": "O O O Si O Si Si Si Si O O O Si O O Si O O Si O Si O O Si O Si O Si O Si O O O O O Si O O Si O Si O O O O O O Si O O O O O O O Si O Si Si Si Si O Si O O O O O Si O O O O Hf O Hf Hf O O O O O O O O O Hf Hf O O O Hf O Hf O O O O Hf O Hf O O O Hf O Hf Hf O O O O Hf Hf Hf O Hf Hf O Hf O O O Hf Hf Hf O O O Hf O Hf O O O O O O O O Hf O O O O O O O Sr Ti Ti O O O O Ti O O O Sr Ti Ti O Ti O O", "tags": "1010011110010111110000110000100011111101010100100001000111101011010101002212212212222111212111222221221121112122122111121111221212211121211112221111111111111111111111", "positions_angstrom": [[2.651, 5.089, 10.367], [8.64, 5.703, 7.663], [2.339, 9.836, 9.264], [5.654, 4.928, 6.853], [6.681, 10.021, 8.962], [6.058, 1.013, 9.264], [0.6, 2.317, 13.965], [2.468, 6.283, 11.454], [1.459, 4.71, 9.338], [6.353, 4.644, 8.299], [8.553, 8.902, 7.544], [0.648, 2.567, 12.355], [1.719, 0.686, 8.644], [8.1, 8.886, 13.24], [10.0, 3.34, 14.593], [7.742, 1.858, 11.507], [4.875, 0.615, 10.316], [9.246, 1.739, 10.844], [2.967, 1.622, 6.074], [2.766, 3.223, 5.763], [8.082, 9.222, 9.042], [2.188, 3.916, 8.132], [7.557, 7.656, 9.318], [0.223, 2.374, 10.808], [8.873, 7.211, 5.515], [7.969, 4.474, 8.509], [9.904, 9.843, 5.503], [2.728, 4.519, 6.717], [2.12, 2.538, 14.446], [0.227, 0.651, 6.044], [0.451, 7.987, 6.885], [4.494, 1.259, 5.581], [7.946, 2.759, 12.84], [8.871, 9.502, 10.45], [8.16, 5.023, 10.055], [2.882, 8.34, 9.467], [1.272, 1.532, 9.934], [2.004, 7.636, 10.632], [8.563, 2.838, 6.122], [6.83, 0.616, 12.07], [8.208, 5.837, 6.092], [6.939, 2.151, 10.076], [2.876, 1.287, 7.669], [5.412, 8.978, 12.052], [8.455, 3.114, 7.735], [5.592, 3.574, 5.987], [1.459, 5.905, 12.589], [9.53, 8.482, 6.331], [0.432, 0.506, 7.66], [6.58, 5.996, 6.044], [1.726, 0.815, 5.382], [4.136, 0.603, 12.803], [4.114, 5.325, 6.978], [0.811, 6.047, 8.671], [7.326, 1.817, 5.706], [9.17, 8.709, 11.955], [6.404, 6.223, 17.706], [5.3, 0.087, 11.821], [5.039, 7.592, 11.311], [1.43, 6.865, 7.419], [8.028, 8.759, 18.253], [1.761, 5.754, 6.268], [7.704, 6.574, 10.472], [0.29, 3.872, 10.118], [8.563, 4.352, 5.436], [3.881, 6.789, 12.133], [5.712, 1.647, 7.82], [4.433, 8.097, 9.883], [5.797, 2.002, 6.249], [0.122, 8.996, 12.434], [2.737, 7.598, 8.049], [9.898, 2.016, 5.74], [8.276, 3.164, 21.804], [9.75, 10.163, 23.189], [3.95, 6.593, 17.96], [9.752, 3.163, 23.189], [1.913, 8.413, 22.086], [9.675, 1.44, 19.737], [0.546, 4.911, 23.556], [3.026, 6.663, 21.801], [6.829, 4.88, 19.947], [5.747, 6.665, 21.607], [8.605, 1.414, 23.617], [3.354, 4.913, 23.615], [8.274, 6.666, 21.805], [6.808, 10.035, 17.974], [5.456, 3.217, 19.566], [9.974, 7.051, 16.427], [0.545, 8.414, 23.56], [4.373, 5.022, 15.84], [5.746, 10.164, 21.608], [5.398, 10.046, 19.476], [8.105, 1.393, 16.078], [0.236, 6.652, 19.513], [0.499, 3.162, 21.601], [5.794, 1.413, 23.564], [3.028, 3.164, 21.801], [8.605, 8.416, 23.618], [4.5, 3.162, 23.191], [3.961, 10.126, 17.896], [7.163, 1.415, 22.093], [3.352, 1.414, 23.614], [8.901, 5.465, 16.628], [1.624, 3.222, 18.029], [7.165, 4.914, 22.091], [6.916, 1.463, 19.91], [5.374, 6.636, 19.493], [0.447, 10.334, 19.47], [0.497, 10.162, 21.602], [4.244, 4.914, 19.837], [0.497, 6.664, 21.602], [8.606, 4.916, 23.616], [8.024, 4.752, 18.154], [7.161, 8.415, 22.094], [1.915, 4.912, 22.086], [2.733, 10.292, 15.06], [2.777, 5.001, 18.316], [2.999, 1.585, 18.152], [7.075, 8.36, 19.672], [4.497, 10.163, 23.192], [1.757, 1.372, 19.925], [1.183, 8.466, 19.871], [1.595, 4.995, 19.964], [5.328, 3.299, 16.102], [1.914, 1.414, 22.085], [9.75, 6.664, 23.189], [9.188, 3.06, 17.98], [5.794, 4.913, 23.561], [4.385, 1.441, 19.616], [4.498, 6.662, 23.191], [5.749, 3.163, 21.607], [8.128, 1.328, 18.239], [4.148, 1.515, 16.203], [6.335, 7.133, 14.991], [3.352, 8.413, 23.613], [5.884, 9.857, 15.216], [0.545, 1.414, 23.557], [9.169, 7.486, 18.578], [9.538, 4.948, 19.577], [0.109, 0.859, 14.497], [0.158, 3.207, 19.436], [3.025, 10.164, 21.802], [8.274, 10.164, 21.805], [5.793, 8.413, 23.566], [8.85, 7.086, 11.522], [1.262, 0.482, 17.596], [4.504, 8.376, 19.897], [0.586, 8.83, 16.016], [9.746, 5.206, 12.924], [3.677, 1.6, 14.273], [4.274, 9.774, 16.102], [3.971, 8.038, 15.849], [10.241, 6.745, 14.592], [1.07, 6.256, 17.71], [9.184, 9.967, 18.435], [1.033, 10.465, 15.825], [6.264, 6.54, 11.224], [4.096, 3.378, 17.904], [7.142, 3.841, 15.379], [1.697, 7.986, 13.829], [7.224, 8.657, 14.855], [5.086, 6.582, 16.326], [6.626, 3.106, 17.868], [8.25, 2.62, 14.787], [4.957, 2.78, 14.193], [8.199, 8.396, 16.542]]}, "structure_after_r2SCAN": {"cell_angstrom": [10.5, 10.5, 29.0], "elements": "O O O Si O Si Si Si Si O O O Si O O Si O O Si O Si O O Si O Si O Si O Si O O O O O Si O O Si O Si O O O O O O Si O O O O O O O Si O Si Si Si Si O Si O O O O O Si O O O O Hf O Hf Hf O O O O O O O O O Hf Hf O O O Hf O Hf O O O O Hf O Hf O O O Hf O Hf Hf O O O O Hf Hf Hf O Hf Hf O Hf O O O Hf Hf Hf O O O Hf O Hf O O O O O O O O Hf O O O O O O O Sr Ti Ti O O O O Ti O O O Sr Ti Ti O Ti O O", "tags": "1010011110010111110000110000100011111101010100100001000111101011010101002212212212222111212111222221221121112122122111121111221212211121211112221111111111111111111111", "positions_angstrom": [[2.462, 5.077, 10.566], [8.64, 5.703, 7.663], [2.366, 9.836, 9.254], [5.654, 4.928, 6.853], [6.681, 10.021, 8.962], [6.105, 1.032, 9.247], [1.132, 2.673, 13.784], [2.405, 6.351, 11.592], [1.44, 4.713, 9.347], [6.353, 4.644, 8.299], [8.553, 8.902, 7.544], [1.124, 2.555, 12.187], [1.719, 0.686, 8.644], [8.476, 9.322, 12.924], [10.412, 3.669, 14.188], [7.866, 1.759, 11.448], [4.889, 0.704, 10.286], [9.411, 1.732, 10.954], [2.967, 1.622, 6.074], [2.766, 3.223, 5.763], [8.082, 9.222, 9.042], [2.188, 3.916, 8.132], [7.58, 7.687, 9.374], [0.349, 2.414, 10.782], [8.873, 7.211, 5.515], [7.969, 4.474, 8.509], [9.904, 9.843, 5.503], [2.728, 4.519, 6.717], [2.598, 3.128, 14.302], [0.227, 0.651, 6.044], [0.451, 7.987, 6.885], [4.494, 1.259, 5.581], [7.967, 2.546, 12.868], [9.043, 9.628, 10.242], [8.117, 5.093, 10.067], [2.931, 8.349, 9.453], [1.357, 1.552, 9.905], [2.073, 7.655, 10.64], [8.563, 2.838, 6.122], [6.995, 0.428, 11.807], [8.208, 5.837, 6.092], [7.075, 2.139, 10.034], [2.876, 1.287, 7.669], [5.1, 9.17, 12.116], [8.455, 3.114, 7.735], [5.592, 3.574, 5.987], [1.382, 6.326, 12.807], [9.53, 8.482, 6.331], [0.432, 0.506, 7.66], [6.58, 5.996, 6.044], [1.726, 0.815, 5.382], [4.698, 1.224, 12.81], [4.114, 5.325, 6.978], [0.811, 6.047, 8.671], [7.326, 1.817, 5.706], [9.452, 8.897, 11.679], [7.311, 7.054, 17.624], [5.393, 0.234, 11.772], [5.026, 7.693, 11.372], [1.43, 6.865, 7.419], [8.901, 9.55, 18.254], [1.761, 5.754, 6.268], [7.787, 6.645, 10.553], [0.234, 3.841, 10.012], [8.563, 4.352, 5.436], [3.899, 6.815, 12.169], [5.712, 1.647, 7.82], [4.484, 8.095, 9.888], [5.797, 2.002, 6.249], [0.413, 9.328, 11.953], [2.737, 7.598, 8.049], [9.898, 2.016, 5.74], [9.23, 3.995, 21.68], [10.704, 10.994, 23.064], [4.827, 7.49, 17.917], [10.706, 3.994, 23.064], [2.866, 9.244, 21.961], [10.627, 2.247, 19.619], [1.5, 5.742, 23.432], [3.98, 7.494, 21.676], [7.776, 5.694, 19.826], [6.701, 7.496, 21.483], [9.559, 2.246, 23.493], [4.307, 5.744, 23.491], [9.228, 7.498, 21.68], [7.728, 10.841, 17.984], [6.397, 4.038, 19.411], [10.713, 7.97, 16.442], [1.499, 9.245, 23.435], [5.064, 5.849, 15.951], [6.7, 10.995, 21.483], [6.276, 10.881, 19.391], [8.837, 2.025, 16.079], [1.225, 7.43, 19.392], [1.453, 3.994, 21.476], [6.748, 2.244, 23.44], [3.982, 3.995, 21.676], [9.559, 9.247, 23.493], [5.454, 3.993, 23.066], [4.96, 11.005, 17.735], [8.117, 2.246, 21.968], [4.306, 2.245, 23.49], [9.898, 6.16, 16.411], [2.532, 4.006, 17.881], [8.118, 5.746, 21.966], [7.847, 2.353, 19.78], [6.278, 7.461, 19.403], [1.372, 11.126, 19.371], [1.45, 10.993, 21.477], [5.181, 5.708, 19.646], [1.451, 7.495, 21.478], [9.56, 5.747, 23.492], [8.961, 5.575, 18.035], [8.115, 9.246, 21.97], [2.869, 5.743, 21.961], [3.646, 11.061, 15.031], [3.726, 5.801, 18.1], [3.908, 2.35, 18.076], [7.999, 9.133, 19.651], [5.45, 10.994, 23.067], [2.695, 2.182, 19.8], [2.113, 9.269, 19.745], [2.567, 5.806, 19.815], [6.057, 4.118, 15.878], [2.868, 2.245, 21.96], [10.704, 7.495, 23.064], [10.084, 3.857, 17.891], [6.748, 5.744, 23.437], [5.297, 2.259, 19.556], [5.451, 7.493, 23.067], [6.703, 3.994, 21.482], [9.061, 2.111, 18.169], [5.075, 2.304, 15.946], [7.277, 7.646, 14.933], [4.306, 9.244, 23.489], [6.957, 10.442, 15.109], [1.499, 2.246, 23.432], [10.059, 8.215, 18.505], [10.488, 5.75, 19.453], [0.83, 1.233, 14.528], [1.098, 4.02, 19.3], [3.978, 10.995, 21.677], [9.228, 10.996, 21.68], [6.747, 9.244, 23.442], [9.019, 7.246, 11.496], [2.186, 1.191, 17.51], [5.404, 9.217, 19.809], [1.716, 9.357, 15.944], [9.558, 6.072, 13.81], [4.286, 2.427, 14.13], [5.32, 10.608, 15.931], [4.956, 8.876, 15.787], [10.131, 8.234, 14.535], [1.964, 7.022, 17.573], [10.103, 10.716, 18.409], [1.997, 11.05, 15.784], [6.385, 6.798, 11.416], [4.998, 4.081, 17.778], [7.861, 4.392, 14.979], [1.946, 8.646, 13.407], [8.246, 9.132, 14.723], [5.936, 7.405, 16.299], [7.517, 4.039, 17.669], [8.745, 2.904, 14.55], [5.316, 3.836, 14.03], [9.006, 9.17, 16.602]]}, "run_times": ["melt and quench of 2 cells with the learned potential PET-MAD, 64 runs (166 atoms): 2,059 to 6,243 s each on 4 vCPUs (AMD EPYC, Intel Xeon).", "r²SCAN relaxation, 128 runs (166 atoms): 95 to 902 s each on 16 vCPUs (AMD EPYC, Intel Xeon).", "HSE06 single point, 4 runs (166 atoms): 474 to 616 s each on 16 vCPUs (AMD EPYC)."]}